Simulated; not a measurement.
{"formula": "Rh2(SeO3)3", "space_group": "P6_3/m", "property": "elastic stiffness", "method": {"name": "r²SCAN, from the stresses under strains of about 1% with the atoms relaxed, at 0 K", "program": "dft", "known_error": "In our tests of r²SCAN on semiconductors and insulators without moments, the bulk modulus was typically 6% from the measured one (167 crystals), and the shear modulus 4%, mostly too high (57)."}, "notes": ["The constants are the independent ones, in Voigt's notation, with x along a and y in the plane of a and b.", "The first three moduli are a polycrystal's, as Hill's means of Reuss's and Voigt's bounds, and they give the sound speeds and the Debye temperature. The hydrostatic bulk modulus is a single crystal's, in the limit of zero pressure. The minimum conductivity is Cahill's estimate of what vibrations alone would carry in the same solid fully disordered, at high temperature, and isn't the crystal's.", "An elastically stable crystal can still have unstable vibrations.", "The remaining notes are on the crystal's structure and ground state.", "In our tests on compounds of Rh, Ir, Pd, Pt or Au with oxygen or a halogen, the gap in r²SCAN was typically 30 to 50% narrower than HSE06's, which may itself be too wide."], "values": {"bulk_modulus_GPa": 40.8, "shear_modulus_GPa": 23.2, "young_modulus_GPa": 58.5, "poisson_ratio": 0.26, "elastically_stable": true, "elastic_constants_GPa": {"C11": 55.6, "C12": 25.7, "C13": 27.1, "C33": 114, "C44": 30.5}, "density_g_per_cm3": 4.88, "hydrostatic_bulk_modulus_GPa": 38.8, "bulk_modulus_bounds_GPa": [38.8, 42.7], "shear_modulus_bounds_GPa": [21.5, 24.9], "universal_anisotropy_index": 0.87, "bulk_over_shear_modulus": 1.76, "young_moduli_along_x_y_z_GPa": [41.6, 41.6, 95.4], "linear_compressibilities_along_x_y_z_per_TPa": [11.1, 11.1, 3.49], "longitudinal_sound_speed_km_per_s": 3.84, "transverse_sound_speed_km_per_s": 2.18, "mean_sound_speed_km_per_s": 2.42, "debye_temperature_K": 298, "minimum_lattice_thermal_conductivity_W_per_m_K": 0.78}, "structure": {"cell": {"a": 7.854, "c": 7.482}, "sites": [["Rh", "4f", "1/3", "2/3", 0.0632], ["Se", "6h", 0.3135, 0.0411, 0.25], ["O", "6h", 0.11, 0.5366, 0.25], ["O", "12i", 0.1823, 0.7701, 0.569]], "relaxed_in": "r²SCAN", "starting_structure": "a calculated one from the Open Quantum Materials Database"}, "ground_state": {"method": "r²SCAN", "program": "dft", "energy_above_hull_meV_per_atom": 13, "magnetic_order": "none"}, "run_times": {"this_property": ["r²SCAN relaxation in a fixed cell for the elastic constants, 5 runs (28 atoms, 4×4×4 k-mesh): from 10 s (2 steps) to 68 s (7 steps) on 16 vCPUs (AMD EPYC), summing to 2.8 min."]}}